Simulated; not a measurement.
{"formula": "GaSe", "space_group": "C2/m", "property": "point defect", "of": {"defect": "As on Se's site", "site": ["Se", "4i", 0.3438, 0, 0.3202]}, "method": {"name": "DD-RSH-CAM supercell at one k-point, with the atoms held where r²SCAN+rVV10 left them after a search in PBEsol, and corrected for its size", "program": "VASP 6.6.1, with our DFT code for the band gap and the permittivities, and pydefect 0.10.1 for the correction", "known_error": "Four deep acceptors' levels were 0.4 to 1.2 eV deeper than measured."}, "notes": ["Only the nearest neighbours are listed, so longer bonds may be left out.", "The remaining notes are on the crystal's structure and ground state.", "The gap in r²SCAN+rVV10 is typically 20 to 30% too narrow, by our tests."], "caution": "Some of these results are doubtful; see the notes after them.", "values": {"host_band_gap_eV": 2.52, "stable_charges": [0, -1], "further_charges_may_be_stable": true, "transition_levels": [{"charges": "0/-1", "above_valence_band_eV": null, "below_conduction_band_eV": null}]}, "structure": {"cell": {"a": 16.601, "b": 3.757, "c": 9.818, "beta": 104.74}, "sites": [["Ga", "4i", 0.0665, 0, 0.0876], ["Ga", "4i", 0.2539, 0, 0.699], ["Ga", "4i", 0.3623, 0, 0.5754], ["Se", "4i", 0.0441, 0, 0.3296], ["Se", "4i", 0.3438, 0, 0.3202], ["Se", "4i", 0.3423, 0, 0.9418]], "relaxed_in": "r²SCAN+rVV10", "starting_structure": "a calculated one from the Alexandria database"}, "ground_state": {"method": "r²SCAN+rVV10", "program": "our DFT code", "energy_above_hull_meV_per_atom": 17, "magnetic_order": "none"}, "notes_on_the_results": {"notes": ["Charges from +1 to −1 were calculated, in a supercell of 48 atoms whose images lie 10.0 Å apart. There, at one mean-value k-point, away from Γ, VASP relaxed eleven defect structures with PBEsol, and then, with r²SCAN+rVV10, the best at each charge that the defect held. A relaxation stops, often at its first step in the second functional, once it is predicted to gain under 4 meV more in the first or 8 meV in the second, and that gain is counted. One that runs out of steps may have up to 50 meV left. The size correction (after Kumagai and Oba) uses a static permittivity of 6.2 to 11.2 by axis. Of three sites it is on the one that is lowest at a charge of −1, by 0.13 and 0.13 eV in PBEsol. Its other charges were started only there, and on another site its levels may differ.", "VASP then ran DD-RSH-CAM on three of the defect's structures and on the perfect cell, with the atoms held. Those are the states that were stable in r²SCAN or might become so, and the hybrid hasn't tested any other charge. The valence-band top is the perfect cell's highest level, moved by r²SCAN's step from its k-point to the true top, and the gap of 2.5 eV is DD-RSH-CAM's by our DFT code. DD-RSH-CAM's share of exact exchange falls from 100% at short range to 14% at long range, which is the inverse of the crystal's electronic permittivity, and is half way between at 0.4 Å.", "A carrier that is widely spread in r²SCAN isn't shown to be localised in the hybrid. In so small a cell its exchange with itself and the size correction then make its level too deep, so that isn't settled. In our tests such acceptors came out 0.15 to 0.35 eV deeper than measured.", "A charge of +1 isn't counted, since its last carriers may belong to the host, and stay near the defect only in so small a cell. But it may be a real state of the defect.", "As the Fermi level rises through the gap, the defect's charge seems to go from +1 to 0, then −1. (+1/0) isn't settled, and came out 0.19 eV above the valence-band top and 2.33 eV below the conduction-band bottom. (0/−1) isn't settled, and came out 0.69 eV above the valence-band top and 1.83 eV below the conduction-band bottom.", "Counting from the valence-band top, the study from r²SCAN+rVV10's energies, in HSE06's gap of 2.2 eV, has (0/−1) at 0.24 eV. That puts (0/−1) 1.91 eV below HSE06's conduction-band bottom.", "At a charge of −1, it has 3 Ga at 2.42 Å, where Se had 3 Ga at 2.45 Å. At a charge of 0, with one unpaired electron and 39% of the atoms' spin on one As, it has 3 Ga at 2.41 Å, where Se had 3 Ga at 2.45 Å. At a charge of +1, it has 3 Ga at 2.40 Å, where Se had 3 Ga at 2.45 Å.", "The remaining notes are on the crystal's structure and ground state.", "The crystal lies 17 meV per atom above another structure of this formula, a measured one (COD 2105478) in space group P-6m2."]}, "run_times": {"this_property": ["Our DFT code, r²SCAN DFPT permittivity and Born charges with their ground state (12 atoms, 60 k-points, further k-points of its own for the field's response): 51 s on 16 vCPUs (AMD EPYC).", "Our DFT code, RPA@r²SCAN dielectric matrix at one q-point with its ground state (12 atoms, 3 k-points, 1,235 empty bands, 150 eV screening cutoff): 38 s on 16 vCPUs (Intel Xeon).", "Our DFT code, DD-RSH-CAM single point (12 atoms, 36 k-points): 1.7 min on 16 vCPUs (Intel Xeon).", "Our DFT code, DD-RSH-CAM's screened stand-in single point with band energies (12 atoms, 36 k-points, bands at 3 k-points): 2.3 min on 16 vCPUs (Intel Xeon).", "Our DFT code, r²SCAN single point, 2 runs (12 atoms): 20 s (36 k-points) and 36 s (144 k-points) on 4 vCPUs (AMD EPYC).", "Our DFT code, r²SCAN single point with band energies (12 atoms, 36 k-points, bands at 61 k-points): 8 s on 16 vCPUs (AMD EPYC).", "Our DFT code, r²SCAN single point with band energies (12 atoms, 36 k-points, bands at 5 k-points): 16 s on 4 vCPUs (AMD EPYC).", "Our DFT code, HSE06 single point with band energies (12 atoms, 36 k-points, bands at 3 k-points): 1.9 min on 16 vCPUs (Intel Xeon).", "Our DFT code, r²SCAN single point with band energies (12 atoms, 60 k-points, bands at 4 k-points): 12 s on 4 vCPUs (Intel Xeon).", "Our DFT code, r²SCAN DFPT Γ-point phonons, permittivity and Born charges with their ground state (12 atoms, 60 k-points, further k-points of its own for the field's response): 95 s on 16 vCPUs (Intel Xeon).", "pydefect, finite-size charge corrections, 12 runs: 2 to 3 s each on 4 vCPUs (Intel Xeon), summing to 26 s.", "Its runs, timed or not, include those on the perfect crystal, and the semilocal search for the defect's structures."]}}